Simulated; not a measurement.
{"formula": "Cs6Fe3Br14", "space_group": "P1", "property": "orbital make-up of the electronic states", "method": {"name": "r²SCAN+U+rVV10 (U = 2.5 eV on Fe), with Löwdin's projections of the states", "program": "our DFT code", "known_error": "In our tests on eleven compounds of Cr to Ni, VASP's U, which acts on other orbitals than our DFT code's, gave the d states 1 to 9 points more of the valence edge, in one made the lowest empty state another band's, and moved the d states' centre up by up to 0.4 eV and the anion's p down by up to 0.6 in the five where those were compared, while another choice of orbitals often changes a share by 10 to 60% of itself."}, "notes": ["Our DFT code projects the states on free atoms' orbitals, made orthogonal by Löwdin's method, and our own script averages over energy, so counts and shares are approximate.", "A shell's centre is the mean energy of the middle 80% of its filled states, over all its element's atoms, and its marks are the means around their 10% and 90% points. Its count includes its share of the bonds, so a formally empty shell has one too.", "Energies are from the valence-band top, and states are counted down to −12 eV, or −17 for Cs 5p and Br 4p. A shell may have gaps between its marks, so its centre is a mean and needn't be a level. Weight in a distant band can pull a mark far out, and the centre too.", "The U lowers the filled states of the shell that it acts on and raises the empty ones, so these figures depend on its size.", "The shares of the highest filled and the lowest empty state are means over any states that are degenerate with them. Those within 0.3 eV can differ, since a flatter band nearby can outweigh that state.", "The rest of the states lies in shells that aren't named, such as most elements' outer s, or in no orbital, as between the atoms. Most metals' empty p shells aren't projected on, so their neighbours' counts and shares take in part of that weight.", "The empty d shell of Cs isn't projected on, so the other atoms' shares take in part of that weight.", "These states are calculated without spin–orbit coupling, which would split Br 4p and Cs 5p.", "The remaining notes are on the crystal's structure and ground state.", "In our tests on five chlorides and bromides, the gap in r²SCAN with a U was up to 1.5 eV too narrow.", "r²SCAN+U+rVV10 can choose the wrong magnetic order, or give one to a crystal that really has none.", "With a U, an order of the d orbitals can distort a crystal far more than it really does."], "caution": "The crystal's structure or ground state is in some doubt; see the notes after the results.", "values": {"filled_shells": {"Cs 5p": {"electrons_per_atom": 6.0, "centre_eV": -7.44, "lower_mark_eV": -7.6, "upper_mark_eV": -7.2}, "Fe 3d": {"electrons_per_atom": 6.0, "centre_eV": -5.64, "lower_mark_eV": -7.7, "upper_mark_eV": -1.8}, "Br 4p": {"electrons_per_atom": 5.6, "centre_eV": -2.14, "lower_mark_eV": -3.8, "upper_mark_eV": -1.0}}, "shares_within_0.3_eV_of_the_valence_band_top_percent": {"Fe 3d": 70, "Br 4p": 28, "the rest": 2}, "shares_within_0.3_eV_of_the_conduction_band_bottom_percent": {"Fe 3d": 77, "Br 4p": 20, "the rest": 3}, "shares_of_the_highest_filled_state_percent": {"Fe 3d": 68, "Br 4p": 31, "the rest": 1}, "shares_of_the_lowest_empty_state_percent": {"Fe 3d": 68, "Br 4p": 28, "the rest": 3}, "other_spins_edge_below_the_valence_band_top_eV": 0.79, "other_spins_edge_above_the_conduction_band_bottom_eV": 0.65, "top_and_bottom_have_opposite_spins": true}, "structure": {"cell": {"a": 6.475, "b": 12.596, "c": 12.653, "alpha": 60.22, "beta": 89.46, "gamma": 89.6}, "sites": [["Cs", "1a", 0, 0, 0], ["Cs", "1a", 0.0015, 0.4873, 0.4099], ["Cs", "1a", 0.4468, 0.2242, 0.1362], ["Cs", "1a", 0.4508, 0.7279, 0.5372], ["Cs", "1a", 0.4705, 0.1254, 0.6299], ["Cs", "1a", 0.9975, 0.5941, 0.8937], ["Fe", "1a", 0.017, 0.0247, 0.434], ["Fe", "1a", 0.5361, 0.6916, 0.1035], ["Fe", "1a", 0.7233, 0.3595, 0.7686], ["Br", "1a", 0.1206, 0.895, 0.6494], ["Br", "1a", 0.1236, 0.9446, 0.2987], ["Br", "1a", 0.1263, 0.2376, 0.363], ["Br", "1a", 0.1711, 0.6907, 0.1029], ["Br", "1a", 0.4977, 0.4841, 0.8395], ["Br", "1a", 0.5012, 0.1648, 0.8912], ["Br", "1a", 0.5024, 0.4292, 0.5749], ["Br", "1a", 0.6386, 0.0249, 0.4282], ["Br", "1a", 0.6459, 0.7644, 0.2326], ["Br", "1a", 0.6485, 0.8228, 0.9022], ["Br", "1a", 0.6528, 0.4901, 0.1744], ["Br", "1a", 0.9423, 0.2916, 0.962], ["Br", "1a", 0.9439, 0.554, 0.6439], ["Br", "1a", 0.9516, 0.2358, 0.7004]], "relaxed_in": "r²SCAN+U+rVV10 (U = 2.5 eV on Fe)", "starting_structure": "a calculated one from the Alexandria database"}, "ground_state": {"method": "r²SCAN+U+rVV10", "program": "our DFT code", "energy_above_hull_meV_per_atom": 52, "magnetic_order": "ferrimagnetic", "kind_of_order_is_decided_in_this_method": false}, "notes_on_the_results": {"notes": ["The highest energy at which Cs 5p holds most of the states is −7.19 eV, and the next band begins 0.10 eV above that.", "The remaining notes are on the crystal's structure and ground state.", "The crystal's relaxation began in space group P3 with 23 atoms in the primitive cell, and didn't keep that symmetry.", "The magnetic order is undecided, since the lowest states are too close to rank with confidence.", "The electrons with a U may settle in several states, and this is the lowest that a search found in this cell."]}, "run_times": {"this_property": ["Our DFT code, r²SCAN+U+rVV10 single point with density of states (23 atoms, 45 k-points, 225-point k-mesh for the density of states, spin-polarised): 16 min on 16 vCPUs (Intel Xeon)."]}}